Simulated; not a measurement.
{"formula": "Fe3Ni2Pd3", "space_group": "Pmmm", "property": "orbital make-up of the electronic states", "method": {"name": "r²SCAN, with Löwdin's projections of the states", "program": "our DFT code", "known_error": "In our tests on 61 crystals, our DFT code and VASP agreed within 0.05 eV on a centre and 1 point on a share nine times in ten, but another choice of orbitals often changes a share by 10 to 60% of itself, and typically moves a centre by 0.1 eV, or by 0.3 for an early metal's d and 0.7 for a metal's p."}, "notes": ["Our DFT code projects the states on free atoms' orbitals, made orthogonal by Löwdin's method, and our own script averages over energy, so counts and shares are approximate.", "A shell's centre is the mean energy of the middle 80% of its filled states, over all its element's atoms, and its marks are the means around their 10% and 90% points. Its count includes its share of the bonds, so a formally empty shell has one too.", "Energies are from the Fermi level, and states are counted down to −12 eV. A shell may have gaps between its marks, so its centre is a mean and needn't be a level. Weight in a distant band can pull a mark far out, and the centre too.", "Densities of states are of both spins, and are converged to about 5%, except beside narrow peaks and in dips. Those at the Fermi level are averaged over about 0.1 eV, so beside a steep edge they take in its tail.", "The rest of the states lies in shells that aren't named, such as most elements' outer s, or in no orbital, as between the atoms. Most metals' empty p shells aren't projected on, so their neighbours' counts and shares take in part of that weight.", "The remaining notes are on the crystal's structure and ground state.", "r²SCAN puts the magnetic metals Cr, Fe and Co too low in energy beside many of their compounds, so one that has been made can seem unstable, most of all where that element is among its competing phases.", "r²SCAN can give a metal moments that are too large, or that the real one lacks, and can choose the wrong order."], "structure": {"cell": {"a": 3.629, "b": 3.752, "c": 7.568}, "sites": [["Fe", "1a", 0, 0, 0], ["Fe", "1c", 0, 0, 0.5], ["Fe", "1f", 0.5, 0.5, 0], ["Ni", "2r", 0, 0.5, 0.2412], ["Pd", "1h", 0.5, 0.5, 0.5], ["Pd", "2s", 0.5, 0, 0.2435]], "relaxed_in": "r²SCAN", "starting_structure": "a calculated one from the Alexandria database"}, "values": {"filled_shells": {"Fe 3d": {"electrons_per_atom": 6.5, "centre_eV": -3.38, "lower_mark_eV": -5.4, "upper_mark_eV": -1.0}, "Ni 3d": {"electrons_per_atom": 8.8, "centre_eV": -2.01, "lower_mark_eV": -4.1, "upper_mark_eV": -0.8}, "Pd 4d": {"electrons_per_atom": 9.3, "centre_eV": -3.61, "lower_mark_eV": -5.5, "upper_mark_eV": -1.5}}, "states_at_the_fermi_level_per_eV_per_atom": 0.54, "mean_states_per_eV_per_atom_in_ranges_from_the_fermi_level": {"−1.5 to 0 eV": 1.12, "−0.3 to 0 eV": 0.55, "0 to 0.3 eV": 0.59, "0 to 1.5 eV": 0.85}, "shares_at_the_fermi_level_percent": {"Fe 3d": 40, "Ni 3d": 23, "Pd 4d": 15, "the rest": 22}, "states_at_the_fermi_level_per_eV_per_atom_of_its_element": {"Fe 3d": 0.58, "Ni 3d": 0.49, "Pd 4d": 0.22}}, "ground_state": {"method": "r²SCAN", "program": "our DFT code", "energy_above_hull_meV_per_atom": 39, "magnetic_order": "ferromagnetic"}, "notes_on_the_results": {"notes": ["Within 1.5 eV of the Fermi level the density of states, per eV and atom and averaged over about 0.1 eV, is highest (2.38) at the lower end of that range. Within 1.5 eV of the Fermi level it is lowest (0.52) at −0.05 eV."]}, "run_times": {"this_property": ["Our DFT code, r²SCAN single point with density of states (8 atoms, 500 k-points, 2,916-point k-mesh for the density of states, spin-polarised): 61 s on 16 vCPUs (AMD EPYC)."]}}